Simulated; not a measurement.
{"formula": "Zn2SiO4", "space_group": "R-3", "property": "relaxed structure and ground state", "method": {"name": "LAK", "program": "VASP 6.6.1", "in_general": "The crystal is relaxed with density functional theory in VASP, a plane-wave PAW code, using LAK, a meta-GGA functional, with spin. DFT starts from a learned potential's guess (PET-MAD or PET-OMat) where that lies near the starting structure, and from the starting structure too where the guess goes far. A few collinear magnetic orders are tried wherever a moment survives, and the relaxation keeps the starting symmetry unless such an order lowers it. All this is at 0 K, for perfectly ordered crystals, without zero-point energy, spin–orbit coupling, a Hubbard U or long-range dispersion forces. VASP gives the energies, forces and stresses, and our own optimiser moves the atoms and the cell, with the stress corrected for the finite cutoff."}, "structure": {"cell": {"a": 14.028, "c": 9.37}, "sites": [["Zn", "18f", 0.0167, 0.2091, 0.0841], ["Zn", "18f", 0.0223, 0.214, 0.4179], ["Si", "18f", 0.0152, 0.2111, 0.7504], ["O", "18f", 0.0034, 0.3211, 0.749], ["O", "18f", 0.0762, 0.2055, 0.8954], ["O", "18f", 0.0811, 0.2076, 0.6078], ["O", "18f", 0.1055, 0.2155, 0.2497]], "relaxed_in": "LAK", "starting_structure": "a measured one from the Crystallography Open Database", "before_relaxation": {"space_group": "R-3", "cell": {"a": 13.948, "c": 9.315}, "sites": [["Zn", "18f", 0.0174, 0.2091, 0.0846], ["Zn", "18f", 0.0231, 0.215, 0.4186], ["Si", "18f", 0.0161, 0.2116, 0.7506], ["O", "18f", 0.0042, 0.322, 0.751], ["O", "18f", 0.0773, 0.2056, 0.8964], ["O", "18f", 0.0836, 0.2092, 0.6074], ["O", "18f", 0.106, 0.2164, 0.2505]]}}, "values": {"volume_Å3_per_atom": 12.67, "density_g_per_cm3": 4.17, "formation_energy_eV_per_atom": -2.333, "band_gap_eV": 3.42, "least_direct_gap_eV": 3.42, "magnetic_order": "none"}, "measured": ["Measured at an unlisted temperature: a = 13.948 Å and c = 9.315 Å (Klaska et al., Acta Crystallographica B, 1978; COD 9007627). The relaxed volume is 1.8% larger. In the measured cell, the relaxed fractional coordinates put every atom within 0.04 Å of its measured place."], "notes_on_the_results": {"notes": ["Relaxed Zn₂SiO₄: space group R-3, 42 atoms in the primitive cell, 12.67 Å³ per atom, 4.17 g/cm³", "Neighbours: Zn1 and Zn2 have 4 O at 1.95 to 2.00 Å [ZnO₄ tetrahedron, angles 104 to 118°]. Si has 4 O (2 at 1.63 and 2 at 1.64 Å) [SiO₄ tetrahedron]. O1, O2, O3 and O4 have 1 Si at 1.63 to 1.64 Å and 2 Zn at 1.95 to 2.00 Å. The shortest Zn–Si distance is 3.12 Å and Zn–Zn 3.13 Å.", "Formation energy: −2.333 eV per atom, from hcp Zn (space group P6_3/mmc), Si (space group Fd-3m) and O₂ molecules.", "Magnetism: no moments survive from a start with parallel spins.", "Band gap (LAK): 3.42 eV, direct, at Γ."]}, "run_times": {"this_calculation": ["The learned potential PET-MAD, first guess at the structure, which DFT may not use (42 atoms): 16 s on 4 vCPUs (AMD EPYC).", "VASP, LAK single point, 2 runs (42 atoms): 6.0 min (3×3×3 k-mesh, spin-polarised, light settings) and 8.6 min (54 k-points) on 16 vCPUs (AMD EPYC).", "The learned potential PET-OMat, finite-difference Hessian to precondition DFT's relaxation (42 atoms): 13 s on 4 vCPUs (AMD EPYC).", "VASP, LAK relaxation (42 atoms, 3×3×3 k-mesh, 6 steps): 20 min on 16 vCPUs (Intel Xeon).", "VASP, LAK single point with band energies (42 atoms, 3×3×3 k-mesh, bands at 50 k-points): 30 min on 16 vCPUs (AMD EPYC).", "Together these used 17 vCPU-hours."]}}